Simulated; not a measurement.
{"formula": "Cs2PbZnCl6", "space_group": "Fm-3m", "property": "band gap", "method": {"name": "HSE06, without phonons or spin–orbit coupling, but for the values that name the coupling", "program": "dft", "known_error": "In our tests on ten halides of Tl or Pb, HSE06 without spin–orbit coupling missed the measured gap by 0.3 eV on average, either way."}, "notes": ["HSE06's band edges were sought on its k-mesh, at points where the ground state's bands lie at or near their edges, and where its own levels pointed to a narrower gap. So a place that symmetry doesn't fix is usually taken from those bands, and is only rough.", "The change that spin–orbit coupling makes to the gap is from HSE06 made self-consistent with it.", "In our tests on five halides of Tl or Pb, HSE06's gap with the coupling was 0.4 to 1.0 eV narrower than the measured one.", "Coordinates of k are in the reciprocal axes of the conventional cell."], "structure": {"cell": {"a": 10.551}, "sites": [["Cs", "8c", 0.25, 0.25, 0.25], ["Pb", "4a", 0, 0, 0], ["Zn", "4b", 0.5, 0.5, 0.5], ["Cl", "24e", 0.2676, 0, 0]], "relaxed_in": "r²SCAN+rVV10", "starting_structure": "a calculated one from the Alexandria database"}, "values": {"band_gap_eV": 3.54, "gap_type": "indirect", "valence_top_at": "X", "conduction_bottom_at": "L", "least_direct_gap_eV": 4.38, "least_direct_gap_at": "near k = (0.66, 0.48, 0.35)", "band_gap_with_spin_orbit_eV": 3.27, "least_direct_gap_with_spin_orbit_eV": 4.08}, "ground_state": {"method": "r²SCAN+rVV10", "program": "dft", "energy_above_hull_meV_per_atom": 34, "band_gap_eV": 2.96, "band_gap_with_spin_orbit_eV": 2.7, "magnetic_order": "none"}, "run_times": {"this_property": ["HSE06 single point with band energies, 2 runs (10 atoms): 7 s (16 k-points, bands at 2 k-points) and 15 s (3×3×3 k-mesh, bands at 4 k-points) on 16 vCPUs.", "HSE06+SOC single point with band energies (10 atoms, 16 k-points, bands at 2 k-points): 98 s on 16 vCPUs (Intel Xeon).", "Together these used 32 vCPU-minutes."]}}